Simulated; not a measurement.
{"formula": "InAsSe3", "space_group": "Cmc2_1", "property": "point defect", "of": {"defect": "Sn on In's site"}, "method": {"name": "r²SCAN+rVV10 supercell at one k-point, searched from several starting structures in PBEsol, corrected for its size, and set against HSE06's band edges", "program": "VASP 6.6.1, with our DFT code for the band edges and the permittivity, and pydefect 0.10.1 for the correction"}, "notes": ["Charges from +1 to −1 were calculated, in a supercell of 50 atoms whose images lie 10.1 Å apart. There, at one mean-value k-point, away from Γ, VASP relaxed eleven defect structures with PBEsol, and then, with r²SCAN+rVV10, the best at each charge that the defect held. A relaxation stops, often at its first step in the second functional, once it is predicted to gain under 4 meV more in the first or 8 meV in the second, and that gain is counted. One that runs out of steps may have up to 50 meV left. The size correction (after Kumagai and Oba) uses a static permittivity of 11 to 65 by axis.", "Only the nearest neighbours are listed, so longer bonds may be left out."], "caution": "The crystal's structure or ground state is in some doubt; see the notes after the results.", "values": {"host_band_gap_eV": 1.22, "stable_charges": [1, -1], "further_charges_may_be_stable": true, "transition_levels": [{"charges": "+1/-1", "above_valence_band_eV": 0.86, "below_conduction_band_eV": 0.36}], "formation_energy_with_fermi_level_at_valence_band_top_eV": {"+1": -0.37, "0": 0.55, "-1": 1.34}, "formation_energy_with_fermi_level_in_mid_gap_eV": 0.24, "growth_for_these_energies": {"favours_the_defect": "most", "chemical_potentials_from_elements_at_0_K_eV": {"Sn": -0.87, "In": -1.34}, "in_equilibrium_with": ["elemental As", "solid As₂Se₃ from the Materials Project", "solid In₂Se₃ (structure by analogy)", "solid SnSe₂ from the Materials Project"]}, "capture_of_a_carrier": {"charge_before": -1, "captures": "hole", "zero_phonon_line_eV": 0.8, "relaxation_energy_eV": 0.26, "mean_phonon_energy_meV": 17, "huang_rhys_factor": 15.7, "classical_barrier_to_nonradiative_capture_eV": 0.27, "emission_peak_if_radiative_eV": 0.53, "emission_width_at_300_K_eV": 0.28}}, "structure": {"cell": {"a": 3.855, "b": 19.414, "c": 6.598}, "sites": [["In", "4a", 0, 0.162, 0], ["As", "4a", 0, 0.3522, 0.0001], ["Se", "4a", 0, 0.0791, 0.3424], ["Se", "4a", 0, 0.2502, 0.6535], ["Se", "4a", 0, 0.4164, 0.3236]], "relaxed_in": "r²SCAN+rVV10", "starting_structure": "a calculated one from the Alexandria database"}, "ground_state": {"method": "r²SCAN+rVV10", "program": "our DFT code", "energy_above_hull_meV_per_atom": 4, "magnetic_order": "none"}, "notes_on_the_results": {"notes": ["Aligned by the mean electrostatic potential, HSE06's valence-band top lies 0.13 eV below r²SCAN+rVV10's, and its conduction-band bottom 0.14 eV above r²SCAN+rVV10's, whose gap is 0.95 eV with the supercell's settings. Unless it is said below, a deep level stays put while those edges move, so its depth changes by that edge's shift.", "The level (+1/−1) takes more than one electron at once, but there the charge 0 lies 0.06 eV higher, so near that a negative U isn't shown.", "At a charge of +1, it has 6 Se at 2.70 to 2.81 Å, where In had 6 Se at 2.72 to 2.86 Å. At a charge of −1, it has 6 Se at 2.83 to 2.99 Å, where In had 6 Se at 2.72 to 2.86 Å.", "These energies put the crystal 4 meV per atom above its competing phases of other formulas, which is within the functional's error, so it is taken as level with them, which narrows the chemical potentials' range or fixes them.", "At a charge of −1 the defect can capture a hole from the valence-band top, which frees 0.80 eV. The atoms then move, by 3.6 amu^½ Å in mass-weighted distance, and give 0.26 eV to phonons, so the emission peaks at 0.53 eV. Of that relaxation, 0.08 eV is the correction for the cell's size, mostly for the ions' polarisation beyond it. The motion and its forces are only those within the cell. By the forces that set off that motion, the phonons' mean energy is 17 meV, and so the Huang–Rhys factor is 16. That makes the band 0.16 eV wide at half its height in the cold, and 0.28 eV at 300 K. The two states' parabolas cross 0.27 eV up, which is the classical barrier to capture without light. Any error in HSE06's gap passes into these energies. This capture is at the level (0/−1), 0.80 eV above the valence-band top and 0.42 eV below the conduction-band bottom. That isn't among the levels above, since the state at a charge of 0 misses being stable by 0.06 eV where it comes nearest. In that state, with one unpaired electron, it has 6 Se at 2.75 to 2.90 Å, where In had 6 Se at 2.72 to 2.86 Å. Stiff modes rule the phonons' mean energy, so the Huang–Rhys factor is a lower bound. In our tests in GaN, this method's emission peaks were 0.15 to 0.9 eV too low.", "With the Fermi level less than 0.37 eV above the valence-band top its energy is below zero, so it would form until it had pushed the Fermi level back.", "The remaining notes are on the crystal's structure and ground state.", "The crystal's relaxation moved far from the starting structure.", "At its size, the gap in r²SCAN+rVV10 is typically 20 to 40% too narrow, by our tests, and can be under half the real one."], "on_the_method": {"known_error": "Twenty donors' levels were 0.15 eV from measured ones on average, but the seven deeper than 0.1 eV were 0.4 off and the worst 1.4; formation energies were 0.5 eV off for Schottky and Frenkel pairs, nearly all in halides, and a like calculation of neutral oxygen vacancies was 0.8 eV off."}}, "run_times": {"this_property": ["Our DFT code, r²SCAN single point, 2 runs (10 atoms): 11 s (36 k-points) and 25 s (144 k-points) on 4 vCPUs (AMD EPYC).", "Our DFT code, r²SCAN single point with band energies, 3 runs (10 atoms, 36 k-points): from 12 s (bands at 35 k-points) to 18 s (bands at 66 k-points) on 4 vCPUs (AMD EPYC), summing to 42 s.", "Our DFT code, HSE06 single point with band energies (10 atoms, 80 k-points, bands at 6 k-points): 5.1 min on 16 vCPUs (Intel Xeon).", "Our DFT code, r²SCAN single point with band energies (10 atoms, 135 k-points, bands at 4 k-points): 14 s on 4 vCPUs (Intel Xeon).", "Our DFT code, r²SCAN DFPT Γ-point phonons, permittivity and Born charges with their ground state (10 atoms, 135 k-points, 600-point k-mesh for the density and further k-points of its own for the field's response): 2.2 min on 16 vCPUs (Intel Xeon).", "pydefect, finite-size charge corrections, 11 runs: 2 to 3 s each on 4 vCPUs (AMD EPYC), summing to 27 s.", "Its runs, timed or not, include those on the perfect crystal, and any on an element, but not those behind its hull of competing phases."]}}